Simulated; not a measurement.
{"formula": "MgGa2GeN4", "space_group": "I-42m", "property": "Seebeck coefficient against doping and temperature", "of": {"carriers": "holes"}, "method": {"name": "Boltzmann equation at a constant relaxation time, on r²SCAN's bands with spin–orbit coupling", "program": "The DFT code and BoltzTraP2 26.3.1"}, "notes": ["BoltzTraP2 interpolated the bands from 222 k-points that symmetry leaves distinct, and misses further points near the edges by about 1 meV.", "Each mass is that of one parabolic band with as many holes and the same conductivity or Seebeck coefficient.", "The values without an axis are for grains of all orientations side by side.", "While one sign of carrier conducts, the coefficient depends on how the relaxation time changes with energy, and not on its length. The second set of values has scattering in proportion to the density of states, which in doped crystals missed measurements by more, nearly always falling short, and sometimes had the wrong sign.", "Doping only moves the Fermi level in the static crystal's bands, which is crude at 10²¹ per cm³. Phonon drag and polarons are left out, and whether the crystal can be so doped or so heated isn't calculated.", "The remaining notes are on the crystal's structure and ground state.", "The gap in r²SCAN is typically 20 to 30% too narrow, by our tests."], "caution": "Some of these results are doubtful; see the notes after them.", "values": {"net_doping_per_cm3": [1e+18, 1e+19, 1e+20, 1e+21], "seebeck_coefficient_microvolt_per_K": {"300 K": [643, 446, 261, 108], "600 K": [756, 558, 362, 180], "900 K": [813, 615, 417, 227]}, "seebeck_coefficient_with_scattering_by_density_of_states_microvolt_per_K": {"300 K": [499, 306, 150, 66], "600 K": [656, 459, 269, 114], "900 K": [730, 532, 336, 157]}, "seebeck_coefficient_by_axis_microvolt_per_K": {"a": {"300 K": [646, 449, 262, 108], "600 K": [755, 557, 361, 178], "900 K": [811, 612, 415, 224]}, "c": {"300 K": [637, 441, 260, 110], "600 K": [758, 560, 365, 183], "900 K": [817, 619, 422, 231]}}, "conductivity_over_relaxation_time_1e18_per_ohm_m_s": {"300 K": [0.025, 0.25, 2.4, 23], "600 K": [0.022, 0.22, 2.2, 21], "900 K": [0.02, 0.2, 1.9, 19]}, "conductivity_over_relaxation_time_by_axis_1e18_per_ohm_m_s": {"a": {"300 K": [0.024, 0.24, 2.3, 22], "600 K": [0.021, 0.21, 2.1, 20], "900 K": [0.019, 0.19, 1.9, 18]}, "c": {"300 K": [0.026, 0.26, 2.5, 24], "600 K": [0.023, 0.23, 2.3, 22], "900 K": [0.021, 0.21, 2.1, 20]}}, "fermi_level_below_the_valence_band_top_eV": {"300 K": [-0.11, -0.05, 0.02, 0.12], "600 K": [-0.3, -0.18, -0.06, 0.09], "900 K": [-0.52, -0.34, -0.16, 0.04]}, "conductivity_mass_in_electron_masses": {"300 K": [1.1, 1.1, 1.2, 1.2], "600 K": [1.3, 1.3, 1.3, 1.3], "900 K": [1.4, 1.4, 1.5, 1.5]}, "seebeck_mass_in_electron_masses": {"300 K": [3.2, 3.2, 3.5, 4.0], "600 K": [3.8, 3.8, 3.9, 4.0], "900 K": [4.0, 4.0, 4.0, 4.0]}, "highest_power_factor_over_relaxation_time_1e10_W_per_m_K2_s": {"300 K": 27, "600 K": 68, "900 K": 95}, "doping_at_that_power_factor_per_cm3": {"300 K": 8e+20, "600 K": 1e+21, "900 K": 1e+21}, "seebeck_coefficient_at_that_power_factor_microvolt_per_K": {"300 K": 119, "600 K": 180, "900 K": 227}, "gap_of_these_bands_eV": 2.62}, "structure": {"cell": {"a": 4.574, "c": 8.815}, "sites": [["Mg", "2a", 0, 0, 0], ["Ga", "4d", 0, 0.5, 0.25], ["Ge", "2b", 0, 0, 0.5], ["N", "8i", 0.2319, 0.2319, 0.3742]], "relaxed_in": "r²SCAN", "starting_structure": "a calculated one from the Alexandria database"}, "ground_state": {"method": "r²SCAN", "program": "dft", "energy_above_hull_meV_per_atom": 24, "magnetic_order": "none"}, "notes_on_the_results": {"notes": ["The bands have a gap of 2.62 eV, against a gap of 2.62 eV without spin–orbit coupling.", "Within 0.3 eV of their top, the valence bands have maxima at Γ (one valley), at Γ (one valley, shared by 2 bands, 0.06 eV lower) and at the zone-boundary point k = (0.5, 0.5, 0) (2 valleys, 0.29 eV lower). Here k is in the reciprocal axes of the conventional cell. Valleys with a barrier of under 15 meV between them count as one.", "The highest power factor is sought among the dopings of 10¹⁷ to 10²¹ per cm³ that give the coefficient the carriers' own sign, and leave the Fermi level within 0.5 eV of the gap. At 600 and 900 K it is still rising at one of those limits."], "on_the_method": {"known_error": "In our only tests with gaps over 1 eV in r²SCAN, on three oxides and TiCoSb, whose gaps reach 2.2 eV, it fell short of all 14 measured coefficients, typically by a third."}}, "run_times": {"this_property": ["r²SCAN+SOC single point with band energies, 3 runs (8 atoms, 5×5×5 k-mesh): from 10 s (bands at 50 k-points) to 17 s (bands at 117 k-points) on 16 vCPUs (AMD EPYC), summing to 39 s.", "r²SCAN+SOC single point with band energies (8 atoms, 5×5×5 k-mesh, bands at 5 k-points): 7 s on 4 vCPUs (AMD EPYC).", "BoltzTraP2, band interpolation and Boltzmann transport (8 atoms, 14 bands, 222 irreducible k-points): 26 s on 4 vCPUs (AMD EPYC).", "BoltzTraP2, band interpolation and search for valleys (8 atoms, 14 bands, 222 irreducible k-points): 26 s on 4 vCPUs (AMD EPYC).", "Together these used 14 vCPU-minutes."]}}